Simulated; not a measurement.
{"formula": "Cu2CdSiTe4", "space_group": "I-42m", "property": "point defect", "of": {"defect": "In on Cd's site"}, "method": {"name": "DD-RSH-CAM supercell at one k-point, with the atoms held where r²SCAN+rVV10 left them after a search in PBEsol, and corrected for its size", "program": "VASP 6.6.1, with our DFT code for the band gap and the permittivities, and pydefect 0.10.1 for the correction", "known_error": "Seventeen donors' levels were 0.19 eV from measured ones on average, but the six deeper than 0.1 eV were 0.4 off and the worst 1.7."}, "notes": ["Charges from +1 to −1 were calculated, in a supercell of 48 atoms whose images lie 11.3 Å apart. There, at one mean-value k-point, away from Γ, VASP relaxed ten defect structures with PBEsol, and then, with r²SCAN+rVV10, the best at each charge that the defect held. A relaxation stops, often at its first step in the second functional, once it is predicted to gain under 4 meV more in the first or 8 meV in the second, and that gain is counted. One that runs out of steps may have up to 50 meV left. The size correction (after Kumagai and Oba) uses a static permittivity of 12.4 to 12.6 by axis.", "VASP then ran DD-RSH-CAM on four of the defect's structures and on the perfect cell, with the atoms held. Those are the states that were stable in r²SCAN or might become so, and the hybrid hasn't tested any other charge. The valence-band top is the perfect cell's highest level, moved by r²SCAN's step from its k-point to the true top, and the gap of 1.5 eV is DD-RSH-CAM's by our DFT code. These values leave out spin–orbit coupling, which narrows the ground state's gap by 0.17 eV. DD-RSH-CAM's share of exact exchange falls from 100% at short range to 9% at long range, which is the inverse of the crystal's electronic permittivity, and is half way between at 0.4 Å. In our tests DD-RSH-CAM gives Cu₂O its measured gap, but makes those of CuCl, CuBr and CuI 0.5 to 0.8 eV too wide.", "Only the nearest neighbours are listed, so longer bonds may be left out.", "The remaining notes are on the crystal's structure and ground state.", "r²SCAN+rVV10 puts Cu's and Ag's filled d levels too high, so such a compound's gap is typically 0.6 to 1.1 eV too narrow, and can close.", "With spin–orbit coupling a gap in r²SCAN+rVV10 is usually too narrow, so it needn't be nearer the real one than the gap without."], "caution": "Some of these results are doubtful; see the notes after them.", "structure": {"cell": {"a": 6.116, "c": 11.785}, "sites": [["Cu", "4d", 0, 0.5, 0.25], ["Cd", "2a", 0, 0, 0], ["Si", "2b", 0, 0, 0.5], ["Te", "8i", 0.2299, 0.2299, 0.3652]], "relaxed_in": "r²SCAN+rVV10", "starting_structure": "a calculated one from the Materials Project"}, "values": {"host_band_gap_eV": 1.51, "stable_charges": [1, 0, -1], "transition_levels": [{"charges": "+1/0", "above_valence_band_eV": 1.3, "below_conduction_band_eV": 0.2}, {"charges": "0/-1", "above_valence_band_eV": 1.33, "below_conduction_band_eV": 0.18}]}, "ground_state": {"method": "r²SCAN+rVV10", "program": "our DFT code", "energy_above_hull_meV_per_atom": 8, "magnetic_order": "none"}, "notes_on_the_results": {"notes": ["As the Fermi level rises through the gap, the defect's charge goes from +1 to 0, then −1. (+1/0) lies 1.30 eV above the valence-band top and 0.20 eV below the conduction-band bottom. (0/−1) lies 1.33 eV above the valence-band top and 0.18 eV below the conduction-band bottom.", "Counting from the valence-band top, the study from r²SCAN+rVV10's energies, in HSE06's gap of 1.3 eV, has (+1/0) at 1.14 eV; (0/−1) at 1.22 eV. That puts (+1/0) 0.15 eV and (0/−1) 0.07 eV below HSE06's conduction-band bottom.", "At a charge of +1, it has 4 Te at 2.82 Å, where Cd had 4 Te at 2.83 Å. At a charge of 0, with one unpaired electron and 58% of the atoms' spin on one In and two Te, it has 4 Te at 2.93 to 2.96 Å, where Cd had 4 Te at 2.83 Å. At a charge of −1, it has 2 Cu at 2.93 to 3.03 Å, 4 Te at 2.96 to 3.42 Å and 1 Si at 3.32 Å, where Cd had 4 Te at 2.83 Å (of which 1 Te is now 4.08 Å away), and lies 1.6 Å off the site.", "The charge 0 is stable by only 0.02 eV, which is within this method's error, so it may not be stable at all."]}, "run_times": {"this_property": ["Our DFT code, r²SCAN DFPT permittivity and Born charges with their ground state (8 atoms, 200 k-points, further k-points of its own for the field's response): 65 s on 4 vCPUs (AMD EPYC 9R05).", "Our DFT code, RPA@r²SCAN dielectric matrix at one q-point with its ground state (8 atoms, 4 k-points, 920 empty bands, 150 eV screening cutoff): 21 s on 16 vCPUs (AMD EPYC).", "Our DFT code, DD-RSH-CAM single point (8 atoms, 75 k-points): 45 s on 16 vCPUs (AMD EPYC).", "Our DFT code, DD-RSH-CAM's screened stand-in single point with band energies (8 atoms, 75 k-points, bands at 3 k-points): 79 s on 16 vCPUs (AMD EPYC).", "Our DFT code, r²SCAN single point, 2 runs (8 atoms): 11 s (75 k-points) and 17 s (200 k-points) on 4 vCPUs (Intel Xeon).", "Our DFT code, r²SCAN single point with band energies, 3 runs (8 atoms, 5×5×5 k-mesh): from 7 s (bands at 4 k-points) to 17 s (bands at 70 k-points) on 4 vCPUs (AMD EPYC), summing to 32 s.", "Our DFT code, HSE06 single point with band energies (8 atoms, 75 k-points, bands at 3 k-points): 75 s on 16 vCPUs (Intel Xeon).", "Our DFT code, r²SCAN DFPT Γ-point phonons, permittivity and Born charges with their ground state (8 atoms, 200 k-points, further k-points of its own for the field's response): 4.3 min on 4 vCPUs (Intel Xeon 6975P-C).", "pydefect, finite-size charge corrections, 14 runs: 2 to 3 s each on 4 vCPUs, summing to 31 s.", "Its runs, timed or not, include those on the perfect crystal, and the semilocal search for the defect's structures."]}}